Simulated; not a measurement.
{"series": "Ions by the loss of NMe2 from MF2(NMe2)2, in the gas", "what_changes": "the central atom, M", "about": "These values are gathered from the members' own records, and the series may have further members that aren't given here. A pair of members is compared in the methods that have both. The methods disagree on it if two put it in opposite orders, each by more than any stated margin, and it's otherwise too close to tell if one is within that margin. Signs are counted likewise. A percentage is null where the mean size is within the margin. Agreement between methods doesn't show that they're right.", "quantities": [{"quantity": "the threshold at 0 K of dissociative attachment, with the electron on what is lost, in eV", "methods_and_checks": ["A threshold is the least energy that an electron has to bring for the parts at rest, with no barrier or resonance calculated, and a negative one means that the step gives out energy. Single points in PySCF, in a triple-zeta basis with diffuse functions (quadruple zeta for CCSD(T)), on ωB97X-D3(BJ) structures, with a shared spin–orbit shift and, unless the value is vertical, zero-point energy. A member may never have been made. Each ion has the lowest form that any start reached. Other isomers weren't searched for, and may lie lower. Thresholds of attachment aren't checked against measurements."], "members": [{"member": "e⁻ + TiF2(NMe2)2 → TiF2(NMe2) + NMe2⁻", "ωB97M-V": 2.54, "PBE0-D3(BJ)": 2.64, "r²SCAN-D4": 2.78, "B2GP-PLYP-D3(BJ)": 2.87}, {"member": "e⁻ + ZrF2(NMe2)2 → ZrF2(NMe2) + NMe2⁻", "ωB97M-V": 3.28, "PBE0-D3(BJ)": 3.22, "r²SCAN-D4": 3.12, "B2GP-PLYP-D3(BJ)": 3.38}, {"member": "e⁻ + HfF2(NMe2)2 → HfF2(NMe2) + NMe2⁻", "ωB97M-V": 3.58, "PBE0-D3(BJ)": 3.47, "r²SCAN-D4": 3.38, "B2GP-PLYP-D3(BJ)": 3.64}], "agreement": {"margin": 0.05, "all methods": {"on_each_member's_sign": {"agree": 3, "disagree": 0}, "on_each_pair's_order": {"agree": 3, "disagree": 0}}, "PBE0-D3(BJ) against ωB97M-V": {"on_each_member's_sign": {"agree": 3, "disagree": 0}, "on_each_pair's_order": {"agree": 3, "disagree": 0}, "mean_difference": -0.0233, "mean_absolute_difference_as_percent_of_the_mean_size": 2.9, "mean_absolute_difference_in_changes_between_members_as_percent_of_their_mean_size": 20.2}, "r²SCAN-D4 against ωB97M-V": {"on_each_member's_sign": {"agree": 3, "disagree": 0}, "on_each_pair's_order": {"agree": 3, "disagree": 0}, "mean_difference": -0.04, "mean_absolute_difference_as_percent_of_the_mean_size": 6.4, "mean_absolute_difference_in_changes_between_members_as_percent_of_their_mean_size": 42.3}, "B2GP-PLYP-D3(BJ) against ωB97M-V": {"on_each_member's_sign": {"agree": 3, "disagree": 0}, "on_each_pair's_order": {"agree": 3, "disagree": 0}, "mean_difference": 0.163, "mean_absolute_difference_as_percent_of_the_mean_size": 5.2, "mean_absolute_difference_in_changes_between_members_as_percent_of_their_mean_size": 26.0}}}, {"quantity": "the threshold at 0 K of dissociative ionisation, in eV", "methods_and_checks": ["A threshold is the least energy that an electron has to bring for the parts at rest, with no barrier or resonance calculated, and a negative one means that the step gives out energy. Single points in PySCF, in a triple-zeta basis with diffuse functions (quadruple zeta for CCSD(T)), on ωB97X-D3(BJ) structures, with a shared spin–orbit shift and, unless the value is vertical, zero-point energy. A member may never have been made. Each ion has the lowest form that any start reached. Other isomers weren't searched for, and may lie lower. The check that follows covers only the members that are marked as within it. On 16 measured thresholds of dissociative ionisation (of halomethanes, three hydrides and three carbonyls), ωB97M-V is off by a mean of 0.25 eV (2.1%), which passes the limit of 3% that was set beforehand, as do its trends."], "members": [{"member": "e⁻ + TiF2(NMe2)2 → TiF2(NMe2)⁺ + NMe2 + 2 e⁻", "ωB97M-V": 10.6, "PBE0-D3(BJ)": 10.52, "r²SCAN-D4": 10.45, "B2GP-PLYP-D3(BJ)": 10.66}, {"member": "e⁻ + ZrF2(NMe2)2 → ZrF2(NMe2)⁺ + NMe2 + 2 e⁻", "ωB97M-V": 10.4, "PBE0-D3(BJ)": 10.3, "r²SCAN-D4": 10.19, "B2GP-PLYP-D3(BJ)": 10.49}, {"member": "e⁻ + HfF2(NMe2)2 → HfF2(NMe2)⁺ + NMe2 + 2 e⁻", "ωB97M-V": 10.85, "PBE0-D3(BJ)": 10.71, "r²SCAN-D4": 10.64, "B2GP-PLYP-D3(BJ)": 10.91}], "agreement": {"margin": 0.05, "all methods": {"on_each_member's_sign": {"agree": 3, "disagree": 0}, "on_each_pair's_order": {"agree": 3, "disagree": 0}}, "PBE0-D3(BJ) against ωB97M-V": {"on_each_member's_sign": {"agree": 3, "disagree": 0}, "on_each_pair's_order": {"agree": 3, "disagree": 0}, "mean_difference": -0.107, "mean_absolute_difference_as_percent_of_the_mean_size": 1.0, "mean_absolute_difference_in_changes_between_members_as_percent_of_their_mean_size": 13.3}, "r²SCAN-D4 against ωB97M-V": {"on_each_member's_sign": {"agree": 3, "disagree": 0}, "on_each_pair's_order": {"agree": 3, "disagree": 0}, "mean_difference": -0.19, "mean_absolute_difference_as_percent_of_the_mean_size": 1.8, "mean_absolute_difference_in_changes_between_members_as_percent_of_their_mean_size": 13.3}, "B2GP-PLYP-D3(BJ) against ωB97M-V": {"on_each_member's_sign": {"agree": 3, "disagree": 0}, "on_each_pair's_order": {"agree": 3, "disagree": 0}, "mean_difference": 0.07, "mean_absolute_difference_as_percent_of_the_mean_size": 0.7, "mean_absolute_difference_in_changes_between_members_as_percent_of_their_mean_size": 6.7}}}, {"quantity": "the threshold at 0 K of dissociative attachment, with the electron on what remains, in eV", "methods_and_checks": ["A threshold is the least energy that an electron has to bring for the parts at rest, with no barrier or resonance calculated, and a negative one means that the step gives out energy. Single points in PySCF, in a triple-zeta basis with diffuse functions (quadruple zeta for CCSD(T)), on ωB97X-D3(BJ) structures, with a shared spin–orbit shift and, unless the value is vertical, zero-point energy. A member may never have been made. Each ion has the lowest form that any start reached. Other isomers weren't searched for, and may lie lower. Thresholds of attachment aren't checked against measurements."], "members": [{"member": "e⁻ + TiF2(NMe2)2 → TiF2(NMe2)⁻ + NMe2", "note": "The methods disagree on the spin of TiF2(NMe2)⁻: in CCSD(T) the singlet, at the neutral's structure, is 0.12 eV below the relaxed triplet that is given, in electronic energy. The singlet of TiF2(NMe2)⁻ lies too close to its triplet to be sure of its spin.", "ωB97M-V": 2.5, "PBE0-D3(BJ)": 2.53, "r²SCAN-D4": 2.83, "B2GP-PLYP-D3(BJ)": 2.9}, {"member": "e⁻ + ZrF2(NMe2)2 → ZrF2(NMe2)⁻ + NMe2", "ωB97M-V": 3.17, "PBE0-D3(BJ)": 3.14, "r²SCAN-D4": 3.09, "B2GP-PLYP-D3(BJ)": 3.24}, {"member": "e⁻ + HfF2(NMe2)2 → HfF2(NMe2)⁻ + NMe2", "ωB97M-V": 3.31, "PBE0-D3(BJ)": 3.23, "r²SCAN-D4": 3.22, "B2GP-PLYP-D3(BJ)": 3.36}], "agreement": {"margin": 0.05, "all methods": {"on_each_member's_sign": {"agree": 3, "disagree": 0}, "on_each_pair's_order": {"agree": 3, "disagree": 0}}, "PBE0-D3(BJ) against ωB97M-V": {"on_each_member's_sign": {"agree": 3, "disagree": 0}, "on_each_pair's_order": {"agree": 3, "disagree": 0}, "mean_difference": -0.0267, "mean_absolute_difference_as_percent_of_the_mean_size": 1.6, "mean_absolute_difference_in_changes_between_members_as_percent_of_their_mean_size": 13.6}, "r²SCAN-D4 against ωB97M-V": {"on_each_member's_sign": {"agree": 3, "disagree": 0}, "on_each_pair's_order": {"agree": 3, "disagree": 0}, "mean_difference": 0.0533, "mean_absolute_difference_as_percent_of_the_mean_size": 5.6, "mean_absolute_difference_in_changes_between_members_as_percent_of_their_mean_size": 51.9}, "B2GP-PLYP-D3(BJ) against ωB97M-V": {"on_each_member's_sign": {"agree": 3, "disagree": 0}, "on_each_pair's_order": {"agree": 3, "disagree": 0}, "mean_difference": 0.173, "mean_absolute_difference_as_percent_of_the_mean_size": 5.8, "mean_absolute_difference_in_changes_between_members_as_percent_of_their_mean_size": 43.2}}}]}